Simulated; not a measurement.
{"formula": "PtTiO4", "space_group": "I4_1md", "property": "large polarons", "method": {"name": "r²SCAN, by Fröhlich's model and Feynman's solution of it, from the band masses, the Born charges and the vibrations at Γ", "program": "dft", "known_error": "In our tests on six simple semiconductors and halides, the electrons' coupling lay within 20% of the value that follows from measurements in five (listed by Devreese, arXiv:cond-mat/0004497) and was half of it in CuCl (whose measured phonon we took from memory), and holes, edges of d or f bands and compounds of Pb, Bi or Po weren't tested."}, "notes": ["Spin–orbit coupling is left out. Where an edge is made of the levels of Pt, other than s levels, it can change that carrier's mass severalfold, and the other values change with the mass.", "Masses are in electron masses, at the polar phonons' energy from each band edge, and α is the Fröhlich coupling. The model leaves out short-range forces, which can trap a carrier whatever its α.", "Here k is in the reciprocal vectors of the cell that is given."], "caution": "Some of these results are doubtful; see the notes after them.", "values": {"electron_frohlich_coupling": 1.46, "electron_polaron_binding_meV": 86, "electron_polaron_mass_m_e": 1.3, "hole_frohlich_coupling": 1.77, "hole_polaron_binding_meV": 105, "hole_polaron_mass_m_e": 2.1, "mean_longitudinal_polar_phonon_meV": 58}, "structure": {"cell": {"a": 6.497, "c": 6.086}, "sites": [["Pt", "4a", 0, 0, 0], ["Ti", "4a", 0, 0, 0.4932], ["O", "8b", 0, 0.3052, 0.5048], ["O", "8b", 0, 0.3063, 0.9893]], "relaxed_in": "r²SCAN", "starting_structure": "a calculated one from the Alexandria database"}, "ground_state": {"method": "r²SCAN", "program": "dft", "energy_above_hull_meV_per_atom": 18, "magnetic_order": "none"}, "notes_on_the_results": {"notes": ["ε∞ is 8.42 and ε₀ is 36.2, and 1/ε∞ − 1/ε₀, as a mean over directions, is 0.0909. The longitudinal polar modes that screen most lie between 26 and 94 meV. One mean stands for them only roughly.", "Electrons, at a point near k = (0, 0, 0.81): the conductivity mass is 1.0, and α uses ⟨√m⟩² = 1.0. Summed over the polar modes, α is 1.46, and with a mean phonon of 58 meV the length √(ħ/2mω) is 8.1 Å. The polaron is bound by 85.7 meV, and its mass is 1.3.", "Holes, at a point near k = (0, 0, 0.67): the conductivity mass is 1.5, and α uses ⟨√m⟩² = 1.5. Summed over the polar modes, α is 1.77, and with a mean phonon of 58 meV the length √(ħ/2mω) is 6.7 Å. The polaron is bound by 105 meV, and its mass is 2.1.", "With so narrow a calculated gap, ε∞ and a light band's mass can be far off, and the polarons' values with them.", "The remaining notes are on the crystal's structure and ground state.", "In our tests on compounds of Rh, Ir, Pd, Pt or Au with oxygen or a halogen, so narrow a gap in r²SCAN was typically 45 to 65% narrower than HSE06's, which may itself be too wide."]}, "run_times": {"this_property": ["r²SCAN DFPT Γ-point phonons, permittivity and Born charges with their ground state (12 atoms, 192 k-points, further k-points of its own for the field's response): 30 s on 16 vCPUs (AMD EPYC).", "r²SCAN single point with band energies, 2 runs (12 atoms, 4×4×4 k-mesh, bands at 49 k-points): 18 s each on 4 vCPUs (Intel Xeon).", "Together these used 10 vCPU-minutes."]}}